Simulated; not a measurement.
{"formula": "Sc3Ga5O12", "space_group": "Ia-3d", "property": "point defect", "of": {"defect": "Zr on Sc's site"}, "method": {"name": "r²SCAN supercell at one k-point, searched from several starting structures in PBEsol, relaxed in VASP, given its energies by single points in our DFT code, corrected for its size, and set against HSE06's band edges", "program": "VASP 6.6.1 for the supercells' structures, with our DFT code for their energies, our DFT code for the band edges and the permittivity, and pydefect 0.10.1 for the correction", "known_error": "Twenty donors' levels were 0.15 eV from measured ones on average, but the seven deeper than 0.1 eV were 0.4 off and the worst 1.4; formation energies were 0.5 eV off for Schottky and Frenkel pairs, nearly all in halides, and a like calculation of neutral oxygen vacancies was 0.8 eV off. All those tests but the oxygen vacancies' had VASP's energies for the supercells, and not our DFT code's. The cells weren't relaxed again in our DFT code, which would usually change the energies only slightly. A capture's relaxation and emission peak are more sensitive to that."}, "notes": ["Charges from +1 to −1 were calculated, in a supercell of 80 atoms whose images lie 10.3 Å apart. There, at one mean-value k-point, away from Γ, VASP relaxed twelve defect structures with PBEsol, and then, with r²SCAN, the best at each charge that the defect held. A relaxation stops, often at its first step in the second functional, once it is predicted to gain under 4 meV more in the first or 8 meV in the second, and that gain is counted. One that runs out of steps may have up to 50 meV left. The size correction (after Kumagai and Oba) uses a static permittivity of 21.", "The remaining notes are on the crystal's structure and ground state.", "The gap in r²SCAN is typically 20 to 30% too narrow, by our tests."], "caution": "Some of these results are doubtful; see the notes after them.", "values": {"host_band_gap_eV": 5.45, "stable_charges": [1, 0], "further_charges_may_be_stable": true, "transition_levels": [{"charges": "+1/0", "above_valence_band_eV": 4.64, "below_conduction_band_eV": 0.81, "kind": "electron localised at the defect"}], "formation_energy_with_fermi_level_at_valence_band_top_eV": {"+1": -3.34, "0": 1.3, "-1": 7.5}, "formation_energy_with_fermi_level_in_mid_gap_eV": -0.62, "growth_for_these_energies": {"favours_the_defect": "most", "chemical_potentials_from_elements_at_0_K_eV": {"Zr": -4.51, "Sc": -4.61}, "in_equilibrium_with": ["the phases into which the crystal would decompose, in its place", "solid ScGaO₃ from the Materials Project", "solid GaO from our own calculations", "solid ZrO₂ from the Materials Project"]}, "unpaired_electrons": {"+1": 0, "0": 1}, "capture_of_a_carrier": {"charge_before": 0, "captures": "hole", "zero_phonon_line_eV": 4.64, "relaxation_energy_eV": 0.8, "mean_phonon_energy_meV": 69, "huang_rhys_factor": 11.6, "classical_barrier_to_nonradiative_capture_eV": 4.57, "emission_peak_if_radiative_eV": 3.83, "emission_width_at_300_K_eV": 0.6}}, "structure": {"cell": {"a": 11.95}, "sites": [["Sc", "24c", 0.125, 0, 0.25], ["Ga", "16a", 0, 0, 0], ["Ga", "24d", 0.375, 0, 0.25], ["O", "96h", 0.0242, 0.0596, 0.6519]], "relaxed_in": "r²SCAN", "starting_structure": "a calculated one from the Alexandria database"}, "ground_state": {"method": "r²SCAN", "program": "our DFT code", "energy_above_hull_meV_per_atom": 51, "magnetic_order": "none"}, "notes_on_the_results": {"notes": ["Aligned by the mean electrostatic potential, HSE06's valence-band top lies 0.73 eV below r²SCAN's, and its conduction-band bottom 0.48 eV above r²SCAN's, whose gap is 4.23 eV with the supercell's settings. Unless it is said below, a deep level stays put while those edges move, so its depth changes by that edge's shift.", "The formation energies and levels are from single points in our DFT code with r²SCAN, at the same k-point, on the structures that VASP relaxed: the perfect cell's and the defect's at charges of +1, 0 and −1, and also as the trapped electron distorts it. The elements' energies are our DFT code's too, as the chemical potentials are. The structures, the spins, the orbitals that decide which states count and the relaxation that follows a capture are VASP's. So are r²SCAN's own gap and band edges above, and the energy by which the perfect crystal traps a carrier, which therefore compares only roughly with the energies here.", "At the level (+1/0) the electron is localised on a single Zr (one with 8 O neighbours). Its energy is taken from the orbital that it fills, in the distorted cell with that orbital empty, since r²SCAN would spread it out, and moves with the conduction-band bottom from r²SCAN to HSE06. It isn't known whether the defect can turn negative, since no starting structure put a second electron into the first one's distortion.", "At a charge of +1, it has 8 O at 2.22 to 2.28 Å, where Sc had 8 O at 2.25 to 2.32 Å. At a charge of 0 the defect has the localised electron. 75% of its orbital is on one Zr. The Zr's 8 bonds to O, of 2.22 to 2.28 Å, lengthen by between 0.04 and 0.08 Å.", "These energies put the crystal 51 meV per atom above its competing phases of other formulas, so it is taken as level with them, which narrows the chemical potentials' range or fixes them.", "At a charge of 0 the defect can capture a hole from the valence-band top, which frees 4.64 eV. The atoms then move, by 1.2 amu^½ Å in mass-weighted distance, and give 0.80 eV to phonons, so the emission peaks at 3.83 eV. Of that relaxation, 0.39 eV is the correction for the cell's size, mostly for the ions' polarisation beyond it. The motion and its forces are only those within the cell. By the forces that set off that motion, the phonons' mean energy is 69 meV, and so the Huang–Rhys factor is 12. That makes the band 0.56 eV wide at half its height in the cold, and 0.60 eV at 300 K. The two states' parabolas cross 4.6 eV up, which is the classical barrier to capture without light. Any error in HSE06's gap passes into these energies. Stiff modes rule the phonons' mean energy, so the Huang–Rhys factor is a lower bound. This isn't the light of a transition within Zr's own d or f shells, which wasn't calculated. The hole is taken from its band's edge, though by this method it first traps itself in this crystal, by 0.66 eV, which would lower the zero-phonon line by as much. In our tests in GaN, this method's emission peaks were 0.15 to 0.9 eV too low.", "Where Zr has a partly filled d or f shell, its levels are less sure, since r²SCAN misplaces such a shell. At a charge of −1 the extra electrons spread widely from each of the search's usual starting structures that settled in PBEsol, whose conduction band lies too low. So four distorted starting structures were relaxed again at a k-point where that band lies 0.32 eV higher. The lowest structure that kept those electrons localised was relaxed in r²SCAN at the usual k-point, and kept them there too.", "By this method an electron also traps itself in the perfect crystal, by 0.24 eV, so no more than the rest of its depth binds it to the defect.", "O₂ is taken as no richer than at 1000 K and 1 bar, and all else is at 0 K. With the Fermi level less than 3.34 eV above the valence-band top its energy is below zero, so it would form until it had pushed the Fermi level back. No growth is in equilibrium with so unstable a crystal. Its own atoms' chemical potentials are on average 0.05 eV higher than those that are used, and one element's may be many times that, which would shift the formation energies, but not the levels.", "Only the nearest neighbours are listed, so longer bonds may be left out. HSE06 often makes so wide a gap too narrow, by a few tenths of an eV or, in the widest, by over 2 eV, so levels may lie further from one edge or both than is given, and one just inside the true gap may be missed. The edges' error also passes into the formation energies of charged states, and of those with a shallow or localised carrier."]}, "run_times": {"this_property": ["Our DFT code, r²SCAN single point (80 atoms, 3×3×3 k-mesh): 19 s on 4 vCPUs (Intel Xeon 6975P-C).", "Our DFT code, HSE06 single point (80 atoms, 2×2×2 k-mesh): 4.2 min on 16 vCPUs (Intel Xeon).", "Our DFT code, r²SCAN single point with band energies (80 atoms, 3×3×3 k-mesh, bands at 4 k-points): 25 s on 4 vCPUs (Intel Xeon 6975P-C).", "Our DFT code, r²SCAN DFPT Γ-point phonons, permittivity and Born charges with their ground state (80 atoms, 3×3×3 k-mesh, further k-points of its own for the field's response): 11 s on one H100 GPU.", "pydefect, finite-size charge corrections, 19 runs: 2 to 4 s each on 4 vCPUs, summing to 45 s.", "Our DFT code, r²SCAN single point, 5 runs (80 atoms, 1 k-point): from 23 s to 67 s (both of those: charged cell) on 4 vCPUs (Intel Xeon), summing to 3.5 min.", "Our DFT code, r²SCAN single point with band energies, 2 runs (80 atoms, 3×3×3 k-mesh, bands at 11 k-points): 2.5 to 3.7 min each on 4 vCPUs (Intel Xeon).", "Its runs, timed or not, include those on the perfect crystal, and any on an element, but not those behind its hull of competing phases."]}}